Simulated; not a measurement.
{"formula": "MgV2O6", "space_group": "Amm2", "property": "Bader charges", "method": {"name": "r²SCAN, with Bader's analysis of the density", "program": "our DFT code", "known_error": "In our tests on over 100 crystals, our DFT code's and VASP's mean charges of an element differed by 0.01 e in the median, and by about 0.3 e at most, in perchlorates, where our DFT code's match a calculation with all the electrons."}, "notes": ["Sites are numbered by element in the order of the structure's list, and are given only where an element's atoms differ by 0.05 e or more.", "A Bader charge is not an oxidation state: in a salt it's usually smaller, and in an alloy it also counts how the atoms share the space.", "Our own script averages the atoms' charges, and gives any maximum of the density on a bond between two like atoms of a non-metal or metalloid to those atoms.", "The remaining notes are on the crystal's structure and ground state.", "In our tests on thirteen oxides of pentavalent V, the gap in r²SCAN was from 13% narrower than the measured one to 30% wider, and more often wider."], "caution": "The crystal's structure or ground state is in some doubt; see the notes after the results.", "structure": {"cell": {"a": 5.134, "b": 5.42, "c": 9.587}, "sites": [["Mg", "2a", 0, 0, 0], ["V", "2a", 0, 0, 0.3756], ["V", "2b", 0.5, 0, 0.4986], ["O", "2a", 0, 0, 0.205], ["O", "2b", 0.5, 0, 0.6624], ["O", "8f", 0.2426, 0.2228, 0.44]], "relaxed_in": "r²SCAN", "starting_structure": "a calculated one from the Materials Project"}, "values": {"mean_charges_e": {"Mg": 1.78, "V": 2.3, "O": -1.06}, "charges_of_unlike_sites_e": {"O1": -1.02, "O2": -0.72, "O3": -1.16}, "mean_basin_volumes_Å3": {"Mg": 5.1, "V": 7.0, "O": 17.8}}, "ground_state": {"method": "r²SCAN", "program": "our DFT code", "energy_above_hull_meV_per_atom": 81, "magnetic_order": "none"}, "repeats": [{"of": "Bader's analysis", "report": ["The program critic2 divided VASP's r²SCAN density of our DFT code's structure among the atoms by Bader's method.", "Bader charges, in e, as each element's mean: Mg +1.71, V +2.27 and O −1.04.", "Where an element's atoms differ, their charges by site are: O1 −1.00, O2 −0.71 and O3 −1.14."]}], "notes_on_the_results": {"notes": ["The basins leave out 6% of the cell, where the density is under 0.001 electrons per bohr³.", "The remaining notes are on the crystal's structure and ground state.", "The crystal lies 81 meV per atom above another structure of this formula, one built by analogy with a form of NiV₂O₆, in space group C2/c.", "Another structure of this formula, a measured one (COD 1522587) in space group C2/m, lies 68 meV per atom below the crystal."]}, "run_times": {"this_property": ["Our DFT code, r²SCAN single point with Bader charges (9 atoms, 300 k-points): 20 s on 4 vCPUs (AMD EPYC)."]}}